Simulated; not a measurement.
{"formula": "K2Hf2S5", "space_group": "C2/c", "property": "relaxed structure and formation energy", "method": {"name": "r²SCAN+rVV10", "program": "dft"}, "notes": ["A learned potential took the relaxation's first steps, and DFT finished it. No distortion of lower symmetry was looked for, except any that an order of spins or orbitals brings, so the crystal may be unstable against one.", "The values with spin–orbit coupling rest on a further run, with no atom moved. All the others leave it out.", "The hull is built from a list of measured and predicted phases of these elements, in the same method. Most of those were relaxed by a learned potential and then loosely by DFT, which in a few left the potential's cell as it was.", "In our tests the cohesive energies of 22 transition metals missed by 0.4 eV per atom on average, and a compound carries its elements' errors in proportion.", "A label such as S1 counts that element's sites, in the structure's order.", "The formation energy is relative to bcc K, hcp Hf and orthorhombic S₈.", "Our list of phases has no other structure of this formula, so none was compared.", "The gap in r²SCAN+rVV10 is typically 20 to 30% too narrow, by our tests."], "values": {"formation_energy_eV_per_atom": -1.73, "energy_above_hull_meV_per_atom": 50, "cohesive_energy_eV_per_atom": 5.13, "band_gap_eV": 2.44, "gap_is_direct": false, "least_direct_gap_eV": 2.62, "density_g_per_cm3": 4.25, "volume_Å3_per_atom": 25.82, "magnetic_order": "none", "formation_energy_with_spin_orbit_eV_per_atom": -1.728, "band_gap_with_spin_orbit_eV": 2.42, "least_direct_gap_with_spin_orbit_eV": 2.6, "dimensions_of_bonding": 3, "is_polar": false, "nearest_neighbours_Å": {"Hf–S": 2.39, "K–S": 3.04}, "neighbours": {"K": "8 S at 3.04 to 3.66 Å [1 more S at 4.26 Å]", "Hf": "5 S at 2.39 to 2.58 Å [distorted HfS₅ trigonal bipyramid]", "S1": "2 Hf at 2.50 Å (127° apart) and 4 K (2 at 3.34 and 2 at 3.66 Å)", "S2": "2 Hf at 2.46 and 2.47 Å (96° apart) and 3 K (1 at 3.04, 1 at 3.32 and 1 at 3.48 Å)", "S3": "2 Hf at 2.39 and 2.58 Å (91° apart) and 3 K (1 at 3.17, 1 at 3.34 and 1 at 3.38 Å)"}, "shortest_distances_of_other_pairs_Å": {"Hf–Hf": 3.55, "K–Hf": 3.94}, "lowest_mixture_of_other_formulas": [{"formula": "K2Hf3S7", "space_group": "P-1", "share_of_atoms": 0.667, "formation_energy_eV_per_atom": -1.803, "structure_is_from": "our own calculations"}, {"formula": "K2HfS3", "space_group": "P6_3/mcm", "share_of_atoms": 0.333, "formation_energy_eV_per_atom": -1.735, "structure_is_by_analogy": true}], "energy_above_that_mixture_meV_per_atom": 50}, "structure": {"cell": {"a": 10.89, "b": 7.382, "c": 12.106, "beta": 107.18}, "sites": [["K", "8f", 0.2078, 0.1597, 0.3111], ["Hf", "8f", 0.0919, 0.3366, 0.9414], ["S", "4e", 0, 0.8155, 0.25], ["S", "8f", 0.0253, 0.3753, 0.1172], ["S", "8f", 0.1992, 0.0422, 0.0394]], "relaxed_in": "r²SCAN+rVV10", "before_relaxation": {"source": "a calculated one from the Open Quantum Materials Database", "space_group": "C2/c", "cell": {"a": 11.055, "b": 7.571, "c": 12.137, "beta": 107.47}, "sites": [["K", "8f", 0.2056, 0.1636, 0.3111], ["Hf", "8f", 0.0928, 0.3396, 0.9416], ["S", "4e", 0, 0.8072, 0.25], ["S", "8f", 0.0186, 0.3723, 0.1132], ["S", "8f", 0.1981, 0.0488, 0.0373]]}}, "notes_on_the_results": {"notes": ["Through its 5 S, Hf shares edges with 2 Hf, and a corner with 1 Hf (Hf–S–Hf 127°). That count leaves out K.", "The relaxed crystal is itself among the listed phases, one from OQMD.", "No moments survive from a start with parallel spins.", "The band gap is indirect, from Γ to the zone-boundary point k = (1, 0, 0). The least direct gap lies at the zone-boundary point k = (1, 0, 0). Here k is in the reciprocal axes of the conventional cell."], "on_the_method": {"known_error": "On compounds with a large volume per atom in our tests, it missed measured formation enthalpies by 0.06 eV per atom and volumes by 1.7% on average. Its competing phases and elements may have used any of our builds. Put on one zero, their energies agreed within 0.13 meV per atom in nine of ten, but about one magnetic run in fifty ended in another state."}}, "run_times": {"relaxation_and_ground_state": ["The learned potential PET-MAD, first guess at the structure, which DFT may not use (18 atoms): 10 s on 4 vCPUs (AMD EPYC).", "r²SCAN+rVV10 single point, 2 runs (18 atoms): 8 s (16 k-points) and 25 s (24 k-points, spin-polarised) on 4 vCPUs (Intel Xeon 6975P-C).", "r²SCAN+rVV10 single point (18 atoms, 96 k-points): 6 s on 16 vCPUs (AMD EPYC).", "r²SCAN+rVV10 relaxation (18 atoms, 24 k-points, 5 steps): 22 s on 4 vCPUs (Intel Xeon 6975P-C).", "r²SCAN+rVV10 single point with band energies (18 atoms, 24 k-points, bands at 51 k-points): 10 s on 16 vCPUs (AMD EPYC).", "r²SCAN+rVV10 single point with band energies (18 atoms, 24 k-points, bands at 10 k-points): 10 s on 4 vCPUs (AMD EPYC 9R45).", "r²SCAN+rVV10+SOC single point with band energies (18 atoms, 16 k-points, bands at 10 k-points): 84 s on 4 vCPUs (Intel Xeon Platinum 8375C).", "Together these used 15 vCPU-minutes."]}}